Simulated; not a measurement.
{"formula": "Ag5AuSe4", "space_group": "C2/m", "property": "relaxed structure and formation energy", "method": {"name": "r²SCAN", "program": "dft", "known_error": "On compounds other than oxides and halides in our tests, it missed measured formation enthalpies by 0.06 eV per atom and volumes by 1.6% on average. Its competing phases and elements may have used any of our builds. Put on one zero, their energies agreed within 0.13 meV per atom in nine of ten, but about one magnetic run in fifty ended in another state."}, "notes": ["A learned potential took the relaxation's first steps, and DFT finished it. No distortion of lower symmetry was looked for, except any that an order of spins or orbitals brings, so the crystal may be unstable against one.", "The values with spin–orbit coupling rest on a further run, with no atom moved. All the others leave it out.", "The hull is built from a list of measured and predicted phases of these elements, in the same method. Most of those were relaxed by a learned potential and then loosely by DFT, which in a few left the potential's cell as it was.", "In our tests the cohesive energies of 22 transition metals missed by 0.4 eV per atom on average, and a compound carries its elements' errors in proportion.", "The states at the Fermi level are averaged over about 0.1 eV.", "A label such as Ag1 counts that element's sites, in the structure's order.", "The formation energy is relative to fcc Ag, fcc Au and trigonal Se.", "Our list of phases has no other structure of this formula, so none was compared.", "r²SCAN puts Cu's and Ag's filled d levels too high, so such a compound's gap is typically 0.6 to 1.1 eV too narrow, and can close."], "structure": {"cell": {"a": 17.826, "b": 3.956, "c": 6.37, "beta": 107.3}, "sites": [["Ag", "2a", 0, 0, 0], ["Ag", "4i", 0.2908, 0, 0.9163], ["Ag", "4i", 0.3095, 0, 0.3834], ["Au", "2c", 0, 0, 0.5], ["Se", "4i", 0.1523, 0, 0.275], ["Se", "4i", 0.4375, 0, 0.2563]], "relaxed_in": "r²SCAN", "before_relaxation": {"source": "a calculated one from the Alexandria database", "space_group": "C2/m", "cell": {"a": 18.04, "b": 4.062, "c": 6.197, "beta": 104.5}, "sites": [["Ag", "2a", 0, 0, 0], ["Ag", "4i", 0.2909, 0, 0.9171], ["Ag", "4i", 0.3061, 0, 0.3999], ["Au", "2c", 0, 0, 0.5], ["Se", "4i", 0.1507, 0, 0.2623], ["Se", "4i", 0.4359, 0, 0.262]]}}, "values": {"formation_energy_eV_per_atom": -0.064, "energy_above_hull_meV_per_atom": 69, "cohesive_energy_eV_per_atom": 2.85, "band_gap_eV": 0.0, "states_at_fermi_level_per_eV_per_atom": 0.19, "unenhanced_sommerfeld_coefficient_mJ_per_K2_per_mol_of_atoms": 0.45, "density_g_per_cm3": 8.15, "volume_Å3_per_atom": 21.45, "magnetic_order": "none", "formation_energy_with_spin_orbit_eV_per_atom": -0.063, "band_gap_with_spin_orbit_eV": 0.0, "states_at_fermi_level_with_spin_orbit_per_eV_per_atom": 0.19, "dimensions_of_bonding": 3, "is_polar": false, "nearest_neighbours_Å": {"Au–Se": 2.56, "Ag–Se": 2.64}, "neighbours": {"Ag1": "6 Se (2 at 2.76 and 4 at 2.98 Å) and 2 Au at 3.19 Å [AgSe₆ octahedron, angles 83 to 97°]", "Ag2": "3 Se (2 at 2.68 and 1 at 2.86 Å) and 5 Ag (2 at 2.84, 1 at 2.89 and 2 at 2.95 Å)", "Ag3": "4 Se (1 at 2.64, 1 at 2.68 and 2 at 2.87 Å) and 3 Ag (1 at 2.89 and 2 at 2.95 Å) [AgSe₄, with angles of 87, 101, 102 and 149°]", "Au": "6 Se (4 at 2.56 and 2 at 3.43 Å) and 2 Ag at 3.19 Å [AuSe₄ square, angles 79 to 101°]", "Se1": "6 Ag (3 at 2.68, 1 at 2.76 and 2 at 2.87 Å) and 1 Au at 3.43 Å", "Se2": "2 Au at 2.56 Å and 4 Ag (1 at 2.64, 1 at 2.86 and 2 at 2.98 Å)"}, "shortest_distances_of_other_pairs_Å": {"Au–Au": 3.96}, "lowest_mixture_of_other_formulas": [{"formula": "Ag2Se", "space_group": "P2_12_12_1", "share_of_atoms": 0.6, "formation_energy_eV_per_atom": -0.132, "structure_is_from": "the Materials Project"}, {"formula": "AgAuSe2", "space_group": "C2/m", "share_of_atoms": 0.4, "formation_energy_eV_per_atom": -0.136, "structure_is_from": "Alexandria"}], "energy_above_that_mixture_meV_per_atom": 69}, "notes_on_the_results": {"notes": ["Through its 6 Se, Ag1 shares faces with 2 Au, edges with 6 Ag, and corners with 10 Ag (Ag–Se–Ag 117 to 157°) and 4 Au. Through its 3 Se, Ag2 shares edges with 3 Ag, and corners with 7 Ag (Ag–Se–Ag 63 to 145°) and 4 Au. Through its 4 Se, Ag3 shares edges with 3 Ag and 2 Au, and corners with 12 Ag (Ag–Se–Ag 63 to 157°) and 1 Au. Through its 6 Se, Au shares faces with 2 Ag, edges with 4 Ag and 2 Au, and corners with 14 Ag.", "No lower state came from starting with parallel spins.", "It has no gap, as the valence and conduction bands overlap, by at least 0.24 eV.", "With spin–orbit coupling it has no gap, as the valence and conduction bands overlap by at least 0.23 eV. Without it there is none, as they overlap by at least 0.24 eV. The two overlaps come from different k-points, so a change in them needn't all be the coupling's."]}, "run_times": {"relaxation_and_ground_state": ["The learned potential PET-MAD, first guess at the structure, which DFT may not use (10 atoms): 17 s on 4 vCPUs (AMD EPYC).", "r²SCAN single point, 2 runs (10 atoms): 25 s (150 k-points, light settings) and 30 s (48 k-points, spin-polarised) on 4 vCPUs (Intel Xeon).", "r²SCAN single point, 3 runs (10 atoms): from 8 s (150 k-points, spin-polarised, light settings) to 29 s (441 k-points) on 16 vCPUs, summing to 47 s.", "r²SCAN relaxation (10 atoms, 200 k-points, 8 steps): 27 s on 16 vCPUs (Intel Xeon).", "r²SCAN single point with band energies, 2 runs (10 atoms, 225 k-points): 18 s (bands at 282 k-points) and 22 s (bands at 35 k-points) on 16 vCPUs.", "r²SCAN single point with band energies (10 atoms, 225 k-points, bands at 15 k-points): 49 s on 4 vCPUs (Intel Xeon).", "r²SCAN single point with density of states (10 atoms, 135 k-points, 1,080-point k-mesh for the density of states): 8 s on 16 vCPUs (AMD EPYC).", "r²SCAN+SOC single point with density of states (10 atoms, 135 k-points, 1,080-point k-mesh for the density of states): 94 s on 16 vCPUs (Intel Xeon).", "r²SCAN+SOC single point with band energies (10 atoms, 135 k-points, bands at 13 k-points): 13 s on 16 vCPUs (AMD EPYC).", "Together these used 69 vCPU-minutes."]}}